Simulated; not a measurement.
{"film": "amorphous InGaZnO₄ (cooled at 270 K/ps)", "defect": "one added H", "method": "Plane-wave PAW DFT in VASP 6.6.1, with the potentials In_d, Ga_d_GW, Zn, O and H, at 450 eV, in a periodic amorphous cell of about 72 metal atoms, made self-consistent at the one k-point (¼, ¼, ¼). Each run begins with a rough one in PBEsol, which in a charged cell gives a BRMIX warning, as it starts from neutral atoms. Every run is a single point at a structure that r²SCAN relaxed in our DFT code, in a cell that a learned potential had quenched. A defect's structure is a minimum from a search about one site. It needn't be the lowest there, nor its charge the stable one. The cell has one defect for about 100 O, and a uniform background cancels any charge. Its O are matched to the perfect film's by the least movement, which also names any vacant site, and a distance from the defect is from the nearest of that site and its H. The O K edge is the absorption of X-rays by one O's 1s electron, in the dipole approximation, as the mean of three polarisations. The cell is made self-consistent, without spin, with a whole 1s electron or half of one taken from that O and from the cell, in the meta-GGA r²SCAN or LAK. With that density held, the empty levels are found at four special k-points. A line's energy is its level, plus the cost in total energy of the whole hole in the same functional, plus one constant for each method, which puts crystalline ZnO's highest peak at 537.6 eV, the median of seven published spectra, which span 1.1 eV. Lines are Gaussians, 1 eV wide at half height, and there are no vibrations or excitations of a second electron. Everything is for 528 to 548 eV. The edge is where the cross-section first reaches 0.25 Mb, the mean energy is weighted by it, and a peak is a maximum that stands out by 3% of the highest. An initial-state shift is the depth of r²SCAN's 1s level with no hole, less the mean in the perfect cell. For that, the levels of the half of the atoms that lie furthest from the defect are aligned with the perfect cell's. The O is the hydroxyl's, or at a vacancy the one within 4 Å whose level the vacancy changes most, up or down. It's compared with the O at the same site of the perfect film. A film's spectrum would be the mean over all its O. The initial-state shifts aren't corrected for the charged defect's periodic images or background. In, Ga and Zn count as bonded to O within 2.65, 2.35 and 2.5 Å, and to H within 2.45, 2.2 and 2.25, and H to O within 1.3.", "film's_making": "The film is modelled by 8 cubic, periodic and stoichiometric cells of 168 atoms, with no surface and no hydrogen of their own. A learned potential cooled each from a melt, at 270 K/ps from 1,900 to 700 K, at no pressure. r²SCAN relaxed the cells to zero pressure, though a cube keeps a shear stress of about 1 GPa, and aged them: it put a vacancy (neutral, and +2) or a proton at each O, or a hydride beside each metal atom, relaxed, undid that and relaxed again, and kept any form that was over 0.04 eV lower with no O–O or metal–metal bond. A wider search can still find lower ones. A sputtered or ALD film isn't made so, and its structure may differ.", "known_errors": "At three sites in r²SCAN with a whole hole, a 3×3×3 mesh in place of the four k-points changed the cross-section by 1% on average, and moved the edge and peaks by at most 0.1 eV, though a faint peak can come or go. No larger cell was tried, and no second code has repeated a spectrum.", "lab_check": "Six measured peaks of crystalline β-Ga₂O₃, In₂O₃ and Mg(OH)₂ were compared with our nearest ones. On the scale that we had fixed beforehand, from the highest peaks of ZnO and MgO, r²SCAN's with a whole hole were 1.0 eV off on average, or 30% of the peaks' spacing, which misses our bar of 15%. That matched different peaks of MgO, so after seeing the spectra we set the scale here on ZnO alone. On it the miss is 0.5 eV (15%) with a whole hole in either functional, which is no fresh test. Half a hole does as well on the oxides, but gives no separate first peak in the hydroxide. The heights weren't checked, and we found no measured spectrum of a film like these or of a defect.", "series": "O K edges: added H atoms in amorphous InGaZnO₄ (cooled at 270 K/ps)", "cell": {"name": "cell 4, site 84", "atoms_with_no_defect": "In24 Ga24 Zn24 O96", "side_Å": 12.87, "film's_density_g/cm³": 5.75}, "charge": "+1", "hydrogen_is": "a hydroxyl", "atoms_within_4_Å_of_the_defect_or_described_below,_by_their_numbers_in_this_cell,_xyz_in_Å": "H 168: 0.00 0.00 0.00; O 129: -0.84 -0.49 -0.07; O 159: 2.23 -0.14 0.04; O 144: -0.67 2.20 -0.52; Ga 33: -2.14 1.04 -0.54; Zn 51: -0.74 -1.85 1.46; Zn 65: 1.82 -1.08 -1.55; O 118: 0.84 0.53 -2.44; In 1: -0.81 -0.91 -2.62; Zn 70: 0.21 2.68 1.08; O 137: 1.19 1.62 2.32; O 111: 1.19 -2.33 1.99; O 93: -2.28 0.63 -2.38; Zn 54: 0.73 2.73 -1.84; O 84: -0.66 -0.92 3.21; Zn 56: 2.81 -1.34 1.40; Ga 27: 3.27 1.38 -0.19; O 134: 2.07 2.89 -0.20; Ga 37: 0.18 0.75 3.57; O 112: 0.83 -2.34 -2.76; O 94: -3.69 -0.24 -0.39; O 85: -1.90 -2.64 -2.00; O 103: -2.19 -3.13 1.12", "about_this_form": ["A wider search in r²SCAN has since found a lower form at this site and charge.", "The film doesn't go back once this defect is undone, so its changes include a lasting rearrangement."], "O": "atom 129", "is": "a hydroxyl's O", "neighbours_(and_how_many_O_each_metal_has)": "Zn at 2.05 Å (4 O), Ga at 2.06 Å (5 O), In at 2.59 Å (6 O); H at 0.976 Å", "from_the_defect_Å": 0.98, "in_the_perfect_film": "Ga at 1.95 Å (5 O), Zn at 1.98 Å (4 O), Zn at 2.10 Å (5 O), In at 2.37 Å (6 O)", "moved_from_there_Å": 0.25, "initial-state_shift_in_r²SCAN_eV": 1.11, "of_which_the_change_from_the_perfect_film_eV": 0.95, "absorption_in_the_perfect_film": {"cross-section_in_Mb_at_every_0.5_eV_from_528_eV": {"r²SCAN, whole hole": "0.00 0.00 0.00 0.00 0.00 0.00 0.02 0.06 0.20 0.48 0.90 1.20 1.15 0.98 0.78 0.68 0.75 0.86 0.86 0.77 0.70 0.65 0.59 0.58 0.59 0.62 0.59 0.49 0.40 0.33 0.32 0.34 0.33 0.30 0.26 0.26 0.26 0.26 0.26 0.28 0.31", "r²SCAN, half a hole": "0.00 0.00 0.00 0.00 0.00 0.02 0.05 0.12 0.22 0.41 0.75 1.14 1.25 1.05 0.84 0.80 0.85 0.96 1.04 0.99 0.92 0.84 0.77 0.73 0.76 0.81 0.76 0.62 0.50 0.44 0.45 0.44 0.40 0.34 0.32 0.32 0.31 0.30 0.30 0.31 0.33", "LAK, whole hole": "0.00 0.00 0.00 0.00 0.00 0.00 0.02 0.09 0.26 0.59 0.98 1.13 1.04 0.90 0.73 0.67 0.75 0.83 0.83 0.75 0.68 0.62 0.55 0.54 0.57 0.59 0.57 0.48 0.39 0.33 0.31 0.32 0.32 0.29 0.26 0.25 0.25 0.25 0.26 0.28 0.32"}, "peaks_in_eV_(and_Mb)": {"r²SCAN, whole hole": "533.6 (1.21), 536.7 (0.88), 540.5 (0.62)", "r²SCAN, half a hole": "533.9 (1.26), 537.0 (1.04), 540.6 (0.81)", "LAK, whole hole": "533.5 (1.13), 536.7 (0.85), 540.6 (0.59)"}, "edge_eV": {"r²SCAN, whole hole": 532.12, "r²SCAN, half a hole": 532.09, "LAK, whole hole": 531.99}, "mean_energy_eV": {"r²SCAN, whole hole": 538.15, "r²SCAN, half a hole": 538.43, "LAK, whole hole": 538.1}}, "absorption_with_the_defect": {"cross-section_in_Mb_at_every_0.5_eV_from_528_eV": {"r²SCAN, whole hole": "0.00 0.00 0.00 0.00 0.00 0.00 0.00 0.00 0.00 0.02 0.06 0.17 0.43 0.80 1.09 1.25 1.42 1.40 1.20 1.02 0.93 0.93 0.84 0.71 0.60 0.48 0.44 0.47 0.51 0.53 0.52 0.45 0.38 0.38 0.37 0.35 0.32 0.31 0.30 0.28 0.31", "r²SCAN, half a hole": "0.00 0.00 0.00 0.00 0.00 0.00 0.00 0.00 0.01 0.03 0.09 0.18 0.35 0.61 0.86 0.94 0.87 0.81 0.95 1.19 1.26 1.25 1.25 1.19 0.94 0.71 0.65 0.65 0.69 0.70 0.63 0.56 0.53 0.52 0.49 0.42 0.40 0.37 0.34 0.34 0.35", "LAK, whole hole": "0.00 0.00 0.00 0.00 0.00 0.00 0.00 0.00 0.00 0.02 0.06 0.18 0.45 0.82 1.10 1.28 1.51 1.42 1.10 0.93 0.87 0.90 0.83 0.69 0.58 0.48 0.42 0.45 0.48 0.49 0.50 0.46 0.39 0.37 0.36 0.36 0.33 0.32 0.30 0.28 0.30"}, "peaks_in_eV_(and_Mb)": {"r²SCAN, whole hole": "536.2 (1.46), 542.6 (0.53)", "r²SCAN, half a hole": "535.4 (0.94), 538.1 (1.26), 542.3 (0.71)", "LAK, whole hole": "536.1 (1.54), 542.9 (0.50)"}, "edge_eV": {"r²SCAN, whole hole": 533.68, "r²SCAN, half a hole": 533.74, "LAK, whole hole": 533.67}, "mean_energy_eV": {"r²SCAN, whole hole": 539.08, "r²SCAN, half a hole": 539.76, "LAK, whole hole": 539.05}}, "change_from_the_perfect_film_eV": {"edge": {"r²SCAN, whole hole": 1.56, "r²SCAN, half a hole": 1.65, "LAK, whole hole": 1.68}, "mean energy": {"r²SCAN, whole hole": 0.93, "r²SCAN, half a hole": 1.33, "LAK, whole hole": 0.95}}, "run_times": ["r²SCAN ground state, with core levels and field gradients, in VASP, 2 runs (168 to 169 atoms): 773 to 827 s each on 16 vCPUs (AMD EPYC, Intel Xeon).", "r²SCAN single point with a core hole, and its absorption at that density, in VASP, 2 runs (168 to 169 atoms): 2,394 to 2,446 s each on 16 vCPUs (AMD EPYC, Intel Xeon).", "r²SCAN single point with half a core hole, and its absorption at that density, in VASP, 2 runs (168 to 169 atoms): 2,595 to 2,675 s each on 16 vCPUs (AMD EPYC).", "LAK single point with a core hole, and its absorption at that density, in VASP, 2 runs (168 to 169 atoms): 2,538 to 2,789 s each on 16 vCPUs (AMD EPYC).", "LAK ground state, with core levels and field gradients, in VASP, 2 runs (168 to 169 atoms): 658 to 862 s each on 16 vCPUs (AMD EPYC)."]}